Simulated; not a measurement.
{"formula": "NiPS3", "space_group": "R-3", "property": "Bader charges", "method": {"name": "r²SCAN+rVV10, with Bader's analysis of the density", "program": "our DFT code", "known_error": "In our tests on over 100 crystals, our DFT code's and VASP's mean charges of an element differed by 0.01 e in the median, and by about 0.3 e at most, in perchlorates, where our DFT code's match a calculation with all the electrons."}, "notes": ["A Bader charge is not an oxidation state: in a salt it's usually smaller, and in an alloy it also counts how the atoms share the space.", "Our own script averages the atoms' charges, and gives any maximum of the density on a bond between two like atoms of a non-metal or metalloid to those atoms.", "The remaining notes are on the crystal's structure and ground state.", "Without a U, the gap in r²SCAN+rVV10 of a compound with moments on an open d shell can be several times too narrow.", "r²SCAN+rVV10 can choose the wrong magnetic order, or give one to a crystal that really has none."], "structure": {"cell": {"a": 5.807, "c": 19.025}, "sites": [["Ni", "6c", 0, 0, 0.1666], ["P", "6c", 0, 0, 0.4431], ["S", "18f", 0.0001, 0.3424, 0.4198]], "relaxed_in": "r²SCAN+rVV10", "starting_structure": "a calculated one from the Open Quantum Materials Database"}, "values": {"mean_charges_e": {"Ni": 0.85, "P": 1.19, "S": -0.68}, "mean_basin_volumes_Å3": {"Ni": 10.5, "P": 11.2, "S": 23.6}}, "ground_state": {"method": "r²SCAN+rVV10", "program": "our DFT code", "energy_above_hull_meV_per_atom": 0, "magnetic_order": "antiferromagnetic"}, "run_times": {"this_property": ["Our DFT code, r²SCAN+rVV10 single point with Bader charges (20 atoms, 120 k-points, spin-polarised): 57 s on 16 vCPUs (AMD EPYC)."]}}